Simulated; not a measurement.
{"formula": "K2(HF)4(HF2)F", "space_group": "P2_1/c", "property": "effective masses", "method": {"name": "r²SCAN without spin–orbit coupling or phonons, as the bare bands' conductivity masses, averaged over each edge's carriers at 300 K", "program": "The DFT code and BoltzTraP2 26.3.1", "known_error": "We have no test on bands as narrow as its holes', whose masses depend strongly on the functional, and whose real carriers often hop as small polarons, while in our tests the electrons' masses of 12 semiconductors were 8% off HSE06's."}, "notes": ["A carrier's mass is the harmonic mean over directions.", "The distance to the next band is the least at one k-point, among the states within 0.1 eV of the edge.", "A density-of-states mass gives the effective density of states at 300 K, and can lie under the conductivity mass where a band isn't parabolic.", "Values are capped at 50 mₑ. A heavier mass is only rough, and the interpolation's noise can make it far too light.", "Coordinates of k are in the reciprocal axes of the conventional cell.", "The remaining notes are on the crystal's structure and ground state.", "The gap of a halide in r²SCAN is typically 25 to 35% too narrow, by our tests."], "structure": {"cell": {"a": 9.928, "b": 8.264, "c": 8.253, "beta": 101.79}, "sites": [["K", "4e", -0.0029, 0.2493, -0.001], ["K", "4e", 0.4625, 0.734, 0.3653], ["H", "4e", 0.1514, 0.4949, 0.7892], ["H", "4e", 0.1588, 0.5295, 0.2887], ["H", "4e", 0.2879, 0.5174, 0.0246], ["H", "4e", 0.2691, 0.1991, 0.8171], ["H", "4e", 0.2848, 0.5212, 0.62], ["F", "4e", 0.1501, 0.0049, 0.4247], ["F", "4e", 0.1435, 0.1266, 0.7844], ["F", "4e", 0.1506, 0.0048, 0.1492], ["F", "4e", 0.1674, 0.6531, 0.2913], ["F", "4e", 0.3605, 0.2538, 0.8416], ["F", "4e", 0.378, 0.5469, 0.6056], ["F", "4e", 0.3798, 0.5422, 0.0858]], "relaxed_in": "r²SCAN", "starting_structure": "a measured one from the Crystallography Open Database"}, "values": {"electron_mass_mₑ": 0.6, "electron_masses_by_direction_mₑ": {"at 2° from the normal to the bc plane": 0.59, "across that direction": 0.61}, "electron_density_of_states_mass_mₑ": 0.6, "effective_density_of_conduction_states_at_300_K_per_cm3": 1.2e+19, "conduction_bottom_at": "Γ", "distance_to_the_next_conduction_band_eV": 1.47, "hole_mass_mₑ": "over 50", "hole_masses_by_direction_mₑ": {"along c": 22, "along b": "over 50", "normal to the bc plane": "over 50"}, "hole_density_of_states_mass_mₑ": 28, "effective_density_of_valence_states_at_300_K_per_cm3": 3.8e+21, "valence_top_at": "zone-boundary point k = (0.5, 0, 0)", "distance_to_the_next_valence_band_eV": 0.0}, "ground_state": {"method": "r²SCAN", "program": "dft", "energy_above_hull_meV_per_atom": 0, "magnetic_order": "none"}, "notes_on_the_results": {"notes": ["The valence band comes within 0.02 eV of its top at Γ too.", "Holes, whose edge lies at the zone-boundary point k = (0.5, 0, 0): 22.5 mₑ along c, 160 along b and 2100 normal to the bc plane, with a harmonic mean of 59. Their band comes within 0.02 eV of that edge at Γ, where the gap counts as direct. Their density-of-states mass, with all bands and valleys, is 28.3 mₑ. At the edge's own wavevector, the next band lies 0.02 eV lower. Among the states within 0.1 eV of the edge, that vertical distance falls to zero."]}, "run_times": {"this_property": ["r²SCAN single point with band energies, 6 runs (56 atoms, 18 k-points): from 7 s (bands at 1 k-point) to 85 s (bands at 320 k-points) on 16 vCPUs (AMD EPYC), summing to 4.1 min.", "BoltzTraP2, band interpolation and Boltzmann transport (56 atoms, 21 bands, 246 irreducible k-points): 4 s on 4 vCPUs (AMD EPYC).", "Together these used 66 vCPU-minutes."]}}